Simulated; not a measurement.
{"formula": "Sr2BiScO6", "space_group": "R-3", "property": "Bader charges", "method": {"name": "r²SCAN, with Bader's analysis of the density", "program": "our DFT code", "known_error": "In our tests on over 100 crystals, our DFT code's and VASP's mean charges of an element differed by 0.01 e in the median, and by about 0.3 e at most, in perchlorates, where our DFT code's match a calculation with all the electrons."}, "notes": ["A Bader charge is not an oxidation state: in a salt it's usually smaller, and in an alloy it also counts how the atoms share the space.", "Our own script averages the atoms' charges, and gives any maximum of the density on a bond between two like atoms of a non-metal or metalloid to those atoms.", "The values leave out spin–orbit coupling.", "The remaining notes are on the crystal's structure and ground state.", "The gap in r²SCAN is typically 20 to 30% too narrow, by our tests."], "values": {"mean_charges_e": {"Sr": 1.63, "Bi": 2.62, "Sc": 2.1, "O": -1.33}, "mean_basin_volumes_Å3": {"Sr": 16.6, "Bi": 11.9, "Sc": 8.2, "O": 14.2}}, "structure": {"cell": {"a": 5.833, "c": 14.091}, "sites": [["Sr", "6c", 0, 0, 0.2496], ["Bi", "3a", 0, 0, 0], ["Sc", "3b", 0, 0, 0.5], ["O", "18f", -0.0012, 0.4322, 0.2496]], "relaxed_in": "r²SCAN", "starting_structure": "a calculated one from the Alexandria database"}, "ground_state": {"method": "r²SCAN", "program": "our DFT code", "energy_above_hull_meV_per_atom": 8, "magnetic_order": "none"}, "notes_on_the_results": {"notes": ["The remaining notes are on the crystal's structure and ground state.", "The crystal lies 8 meV per atom above another structure of this formula, one from Alexandria in space group P2_1/c."]}, "run_times": {"this_property": ["Our DFT code, r²SCAN single point with Bader charges (10 atoms, 7×7×7 k-mesh): 17 s on 4 vCPUs (AMD EPYC)."]}}